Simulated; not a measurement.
{"formula": "SnO2", "space_group": "Pbcn", "property": "point defect", "of": {"defect": "interstitial Sn"}, "method": {"name": "HSE06 supercell at one k-point, with the atoms held where r²SCAN left them after a search in PBEsol, and corrected for its size", "program": "VASP 6.6.1, with our DFT code for the band gap and the permittivities, and pydefect 0.10.1 for the correction"}, "notes": ["Charges from +4 to 0 were calculated, in a supercell of 96 atoms whose images lie 11.1 Å apart. There, at one mean-value k-point, away from Γ, VASP relaxed 20 defect structures with PBEsol, and then, with r²SCAN, the best at each charge that the defect held. A relaxation stops, often at its first step in the second functional, once it is predicted to gain under 4 meV more in the first or 8 meV in the second, and that gain is counted. One that runs out of steps may have up to 50 meV left. The size correction (after Kumagai and Oba) uses a static permittivity of 11.4 to 12.0 by axis.", "VASP then ran HSE06 on three of the defect's structures and on the perfect cell, with the atoms held. Those are the states that were stable in r²SCAN or might become so, and the hybrid hasn't tested any other charge. The valence-band top is the perfect cell's highest level, moved by r²SCAN's step from its k-point to the true top, and the gap of 3.1 eV is HSE06's by our DFT code. These values leave out spin–orbit coupling, which hardly changes the ground state's gap.", "Each charge's spin was chosen at a k-point that splits degenerate levels, and in PBEsol unless another came close there, so a higher one may be the true one. Only the nearest neighbours are listed, so longer bonds may be left out.", "The remaining notes are on the crystal's structure and ground state.", "The gap of an oxide of Zn, Cd, In or tetravalent Sn in r²SCAN is often half the real one."], "caution": "Some of these results are doubtful; see the notes after them.", "values": {"host_band_gap_eV": 3.13, "stable_charges": null, "transition_levels": [{"charges": "+4/+3", "above_valence_band_eV": null, "below_conduction_band_eV": null}, {"charges": "+3/+2", "above_valence_band_eV": null, "below_conduction_band_eV": null}, {"charges": "+2/+1", "above_valence_band_eV": null, "below_conduction_band_eV": null}, {"charges": "+1/0", "above_valence_band_eV": null, "below_conduction_band_eV": null}]}, "structure": {"cell": {"a": 4.731, "b": 5.745, "c": 5.239}, "sites": [["Sn", "4c", 0, 0.1651, 0.25], ["O", "8d", 0.2298, 0.1077, 0.5789]], "relaxed_in": "r²SCAN", "starting_structure": "a calculated one from the Open Quantum Materials Database"}, "ground_state": {"method": "r²SCAN", "program": "our DFT code", "energy_above_hull_meV_per_atom": 17, "magnetic_order": "none"}, "notes_on_the_results": {"notes": ["A carrier is widely spread in the hybrid. In so small a cell its exchange with itself and the size correction then make its level too deep, so that isn't settled.", "As the Fermi level rises through the gap, the defect's charge seems to go from +4 to +3, then +2, then +1, then 0. (+4/+3) isn't settled, and came out 2.59 eV above the valence-band top and 0.54 eV below the conduction-band bottom. (+3/+2) isn't settled: at a charge of +2, a further electron may well be held like the one before it, but this method can't show by how much. (+2/+1) isn't settled: at a charge of +2, a further electron may well be held like the one before it, but this method can't show by how much. (+1/0) isn't settled: at a charge of +1, a further electron may well be held like the one before it, but this method can't show by how much. It isn't known whether the defect can turn negative.", "Counting from the valence-band top, the study from r²SCAN's energies, in the same gap, has (+4/+3) not settled; (+3/+2) not settled; (+2/+1) not settled; (+1/0) not settled. Not all of that study's levels are settled.", "At a charge of +3, with one unpaired electron, it has 6 O at 2.02 to 2.07 Å. At a charge of +4, it has 6 O at 1.99 to 2.05 Å.", "In HSE06 some of the charge is in a band at a charge of +1, so that state is left out.", "At a charge of +3 a carrier has a wide orbital, which in so small a cell gains up to 0.11 eV too much by exchange with itself, so it may be bound that much less.", "HSE06 often makes so wide a gap too narrow, by a few tenths of an eV or, in the widest, by over 2 eV, so levels may lie further from one edge or both than is given, and one just inside the true gap may be missed.", "The remaining notes are on the crystal's structure and ground state.", "The crystal lies 17 meV per atom above another structure of this formula, one from the Materials Project in space group P4_2/mnm."], "on_the_method": {"known_error": "This sort of defect wasn't checked systematically, but donors' levels deeper than 0.1 eV were 0.3 eV from measured ones on average, and anion vacancies' 0.5 eV."}}, "run_times": {"this_property": ["Our DFT code, r²SCAN single point (12 atoms, 72 k-points): 7 s on 4 vCPUs (Intel Xeon Platinum 8488C).", "Our DFT code, HSE06 single point with band energies (12 atoms, 64 k-points, bands at 2 k-points): 21 s on 16 vCPUs (Intel Xeon 6975P-C).", "Our DFT code, r²SCAN single point with band energies (12 atoms, 128 k-points, bands at 4 k-points): 5 s on 4 vCPUs (AMD EPYC).", "Our DFT code, r²SCAN DFPT Γ-point phonons, permittivity and Born charges with their ground state (12 atoms, 120 k-points, further k-points of its own for the field's response): 2.6 min on 4 vCPUs (Intel Xeon 6975P-C).", "pydefect, finite-size charge corrections, 20 runs: 2 to 5 s each on 4 vCPUs (Intel Xeon), summing to 53 s.", "Its runs, timed or not, include those on the perfect crystal, and the semilocal search for the defect's structures."]}}